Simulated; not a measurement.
{"property": "binding of a point defect to a dislocation", "host": "C", "host_structure": "diamond-cubic", "dislocation": "90° Shockley partial", "burgers_vector": "1/6⟨112⟩, 1.45 Å long", "line": "⟨110⟩", "glide_plane": "{111}", "form": "glide set, with the double-period reconstruction", "defect": "Ge in place of C", "series": ["Substitutes for C, and its vacancy, at the 90° Shockley partial (double period) in diamond, by defect", "Ge in place of C at the dislocations of diamond, by dislocation", "Substitutional Ge at the 90° Shockley partial (double period) in diamond-cubic elements, by host"], "definition": "The defect's energy in the perfect crystal less that at its best place found at the core, each over the same cell without it, so that a positive value means attraction. The defect is defined by the atoms added and removed, and may take any shape. The main value has the Fermi level at the middle of each method's own gap, and on each side the charge that HSE06 makes stable there, among those found. The cores' own bands keep their filling.", "cell": "A periodic cell of 576 atoms, 10.1 Å long along the line, has two straight dislocations of opposite sign, joined by a ribbon of intrinsic stacking fault. Each lies 12 Å from the nearest other, and the cell was strained to cancel its mean stress, except along the line. One dislocation takes the defect.", "method": "Plane-wave PAW DFT in our DFT code, at 0 K, with no vibrations or spin–orbit coupling. Every run has a cutoff of 330 eV (the middle of its fade, and below the program's default for many elements) and Gaussian smearing of 0.01 eV. r²SCAN relaxed the structures, at its own lattice. The values in HSE06 and a dielectric-dependent r²SCAN hybrid (17.3% exact exchange, which is 1/ε∞ in r²SCAN) are single points on those. Each supercell's energy follows our DFT code's search for lower electronic states, magnetic ones included. The reference is a perfect supercell of 576 atoms with the same length along the line. Forces are under 0.02 eV/Å, at the k-point (¼, ¼, ¼). Charged cells have Kumagai and Oba's correction, with r²SCAN's static permittivity (a mean of 5.8), and the two cells are aligned by the potential at the atoms farthest from the cores. A charge counts only where our own test finds its carriers bound to the defect, and not spread through the cell or along a core. A carrier that only a hybrid's own relaxation would trap is missed.", "search": "At the core the learned potential PET-MAD made 79 relaxations, from unlike sites and from random leaps. At each charge of the main search another learned potential relaxed 57 starts. DFT relaxed 14 structures: the lowest of those and some sites picked for their strain or bonding, and at other charges its own lowest and some with a bond opened. The perfect crystal was searched likewise, with 3 in DFT.", "known_errors": "This kind of calculation missed its small check against measurements. In Si, r²SCAN binds neutral O 44% and neutral B 90% more strongly than measured, and neutral Au 53% more weakly, though measurements average over sites. A weaker check of sites, mostly against images of nitride alloys, passed with 9 of 10: in eight cases in GaN, AlN and diamond (four from one experiment) r²SCAN puts the solute on the observed side of the core, as its size alone would, and in GaN it picks the dislocation that gathers more Al, but not the one that gathers more Mg. Binding energies in other hosts, and the charge levels, are unchecked. In 15 repeats, a cell with 1.8 times the atoms changed r²SCAN's binding by 0.025 eV (3%) on average, and by up to 0.08 eV (20%) for a charged dopant in GaAs. In 5, a longer line changed it by 0.016 eV (1%) on average. In 29 random cases, two searches from different seeds, one twice as wide and neither with exchanges of atoms, gave main values within 0.05 eV in 25. For a vacancy and an interstitial in SiC they differed by 0.6 and 0.7 eV (19 and 66%). In 6 cases the energy at some charge differed by over 0.1 eV, so the other charges and the levels are less sure. On 67 bindings in 14 semiconductors, r²SCAN in VASP differed by 0.024 eV (2%) on average, and at most by 0.18 eV (43%), for Cu in InP. That leaves out five in which VASP ended in another spin state, and those in which it gave no value. In 58 tests of r²SCAN, PBEsol and RPBE on small cells, these settings gave forces within 0.5% of those at 600 eV with the default cores.", "charge": {"at_the_core": 0, "in_the_perfect_crystal": 0}, "binding_energy_eV": {"r²SCAN": 3.18, "HSE06": 3.23, "dielectric-dependent r²SCAN hybrid": 3.25}, "agreement": "All find attraction. They span 0.07 eV, or 2% of their mean size.", "by_charge": {"+2": {"r²SCAN at the core": "leaves holes in a band", "r²SCAN in the perfect crystal": "leaves holes in a band"}, "0": {"r²SCAN at the core": "4 C at 1.80–1.86 Å, 0.0 μB", "r²SCAN in the perfect crystal": "4 C at 1.77 Å, 0.0 μB", "binding_eV": {"r²SCAN": 3.18, "HSE06": 3.23}}, "−1": {"r²SCAN at the core": "5 C at 1.83–2.08 Å, 1.0 μB", "r²SCAN in the perfect crystal": "not calculated"}, "−2": {"r²SCAN at the core": "5 C at 1.83–2.09 Å, 0.0 μB", "r²SCAN in the perfect crystal": "leaves electrons in a band"}}, "charge_levels": {"about": "Transitions between the charges that count, in eV above the perfect crystal's valence edge, so with no shallow, hydrogen-like ones. HSE06 has only the charges that r²SCAN makes stable in or near its gap, at the core or in the crystal. The core's are given only within the window in which the clean core stays neutral, as judged by the clean array's bands and by opening a bond to trap two carriers.", "r²SCAN": {"crystal's_gap": 4.38, "in_the_perfect_crystal": "none found", "window": [0.01, 3.88], "at_the_core": {"0/−1": 3.56}, "binding_eV_with_the_Fermi_level_at_the_window's_ends": [3.18, 3.5]}, "HSE06": {"crystal's_gap": 5.29, "in_the_perfect_crystal": "none found", "window": [0.01, 4.81], "at_the_core": {"0/−1": 4.32, "−1/−2": 4.61}, "binding_eV_with_the_Fermi_level_at_the_window's_ends": [3.23, 3.91]}}, "by_place": {"about": "r²SCAN's binding at each unlike place that it relaxed, with the charge 0 there and in the perfect crystal.", "columns": ["x from the core's middle (Å)", "y", "the clean site's volume (% over the crystal's)", "nearest atoms", "binding (eV)"], "rows": [[1.5, 1.9, 11.8, "4 C at 1.80–1.86 Å", 3.18], [0.1, 1.5, 10.9, "4 C at 1.80–1.83 Å", 2.7], [-0.7, 2.0, 9.0, "4 C at 1.78–1.85 Å", 2.66], [0.0, -0.2, 3.4, "5 C at 1.83–2.04 Å", 1.61], [0.4, -0.6, 2.6, "4 C at 1.74–1.85 Å", 1.22], [5.8, -6.2, -0.3, "4 C at 1.77 Å", -0.08, "between the dislocations"], [-1.4, -2.7, -7.9, "4 C at 1.73–1.75 Å", -2.12]]}, "structures_in_r²SCAN": {"about": "Of the main states. Atoms are given in Å from the guest, with z along the line, and at the core y normal to {111}. The crystal's nearest neighbours are 1.54 Å apart. A Löwdin charge depends on its basis, and suits only a comparison of the two places.", "clean_core": {"period_ang": 5.03, "in_5.03_ang_of_line": {"rings_of_3_4_5_or_7_atoms": {"5": 4, "7": 8}, "atoms_without_their_four_usual_neighbours": {}}, "shortest_and_longest_bonds_ang": {"C–C": [1.48, 1.71]}, "least_and_greatest_bond_angle_deg": [94, 133]}, "at_the_core": {"ang_from_the_core's_middle": 2.4, "side": "away from the extra half-plane (stretched)", "clean_site's_Voronoi_volume_percent_over_the_crystal's": 11.8, "clean_site's_neighbours": {"C": 4}, "electron's_potential_energy_at_the_clean_site_over_the_far_atoms'_eV": -0.42, "nearest_atoms": "4 C at 1.80–1.86 Å", "ang_off_its_site": 0.09, "host_atoms_that_moved_over_0.3_bonds": 0, "Lowdin_charge_e": 0.99, "moment_added_to_the_cell_muB": 0.0, "atoms": ["Ge 0.00 0.00 0.00", "C 1.01 -0.47 1.41", "C 1.03 -0.48 -1.42", "C 0.02 1.84 0.00", "C -1.77 -0.55 0.08", "C 0.15 0.11 -2.55", "C 1.08 -2.00 1.23", "C 0.15 0.11 2.58", "C -2.27 0.05 -1.24", "C -2.29 0.05 1.34", "C 0.45 -2.61 -0.18", "C -0.72 2.23 1.28", "C -0.72 2.24 -1.27", "C 2.38 0.14 1.28", "C 1.21 -2.02 -1.36", "C 1.52 2.25 0.00", "C 2.39 0.15 -1.29"]}, "in_the_perfect_crystal": {"nearest_atoms": "4 C at 1.77 Å", "ang_off_its_site": 0.0, "host_atoms_that_moved_over_0.3_bonds": 0, "Lowdin_charge_e": 1.05, "moment_added_to_the_cell_muB": 0.0, "relaxation_volume_from_the_cell's_pressure_ang3": 11.0, "atoms": ["Ge 0.00 0.00 0.00", "C 0.84 -0.59 -1.44", "C 0.84 -0.59 1.44", "C -1.67 -0.59 0.00", "C 0.00 1.77 0.00", "C 0.02 -0.01 -2.57", "C 0.02 -0.01 2.57", "C -2.24 -0.01 -1.27", "C -2.24 -0.01 1.27", "C -0.74 2.11 1.27", "C -0.74 2.12 -1.27", "C 1.47 2.11 0.00", "C -1.50 -2.10 0.00", "C 2.23 -0.01 1.30", "C 2.23 -0.01 -1.30", "C 0.75 -2.10 1.30", "C 0.75 -2.10 -1.30"]}}, "run_times": ["r²SCAN relaxation of the host alone in the dipole's cell, with a search for lower electronic states, in our DFT code (576 atoms): 310 s on 8 vCPUs (AMD EPYC).", "a search of a defect's sites and shapes, with the learned potential PET-MAD, 2 runs (576 atoms): 395 to 535 s each on 16 vCPUs (AMD EPYC, Intel Xeon).", "r²SCAN relaxation of the defect in the dipole's cell, with a search for lower electronic states, in our DFT code, 14 runs (576 atoms): 14 to 23 s each on one H100.", "relaxations with a learned potential, and not DFT, 7 runs (576 atoms): 7 to 21 s each on one shared H100.", "r²SCAN relaxation of the host after the guest has left, in the dipole's cell, with a search for lower electronic states, in our DFT code, 2 runs (576 atoms): 16 to 17 s each on one H100.", "HSE06 single point of the defect in the dipole's cell, with a search for lower electronic states, in our DFT code, 3 runs (576 atoms): 23 to 25 s each on one H100.", "HSE06 single point of the host alone in the dipole's cell, with a search for lower electronic states, in our DFT code (576 atoms): 22 s on one H200.", "r²SCAN relaxation of carriers that the clean core traps, in the dipole's cell, with a search for lower electronic states, in our DFT code, 2 runs (576 atoms): 314 to 429 s each on 8 vCPUs (AMD EPYC).", "dielectric-dependent r²SCAN hybrid single point of the defect in the dipole's cell, with a search for lower electronic states, in our DFT code (576 atoms): 28 s on one H100.", "dielectric-dependent r²SCAN hybrid single point of the host alone in the dipole's cell, with a search for lower electronic states, in our DFT code (576 atoms): 29 s on one H100.", "r²SCAN relaxation of the host alone in the perfect supercell, with a search for lower electronic states, in our DFT code (576 atoms): 261 s on 8 vCPUs (AMD EPYC).", "r²SCAN relaxation of the defect in the perfect supercell, with a search for lower electronic states, in our DFT code, 3 runs (576 atoms): 16 to 18 s each on one H100.", "HSE06 single point of the defect in the perfect supercell, with a search for lower electronic states, in our DFT code (576 atoms): 22 s on one H100.", "HSE06 single point of the host alone in the perfect supercell, with a search for lower electronic states, in our DFT code (576 atoms): 25 s on one H200.", "dielectric-dependent r²SCAN hybrid single point of the defect in the perfect supercell, with a search for lower electronic states, in our DFT code (576 atoms): 28 s on one H100.", "dielectric-dependent r²SCAN hybrid single point of the host alone in the perfect supercell, with a search for lower electronic states, in our DFT code (576 atoms): 42 s on one H200."]}